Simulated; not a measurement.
{"formula": "Rb2TlTaSe4", "space_group": "I-42m", "property": "orbital make-up of the electronic states", "method": {"name": "r²SCAN+rVV10, with Löwdin's projections of the states", "program": "our DFT code", "known_error": "In our tests on 61 crystals, our DFT code and VASP agreed within 0.05 eV on a centre and 1 point on a share nine times in ten, but another choice of orbitals often changes a share by 10 to 60% of itself, and typically moves a centre by 0.1 eV, or by 0.3 for an early metal's d and 0.7 for a metal's p."}, "notes": ["Our DFT code projects the states on free atoms' orbitals, made orthogonal by Löwdin's method, and our own script averages over energy, so counts and shares are approximate.", "A shell's centre is the mean energy of the middle 80% of its filled states, over all its element's atoms, and its marks are the means around their 10% and 90% points. Its count includes its share of the bonds, so a formally empty shell has one too.", "Energies are from the valence-band top, and states are counted down to −17 eV. A shell may have gaps between its marks, so its centre is a mean and needn't be a level. Weight in a distant band can pull a mark far out, and the centre too.", "The shares of the highest filled and the lowest empty state are means over any states that are degenerate with them. Those within 0.3 eV can differ, since a flatter band nearby can outweigh that state.", "The rest of the states lies in shells that aren't named, such as most elements' outer s, or in no orbital, as between the atoms. Most metals' empty p shells aren't projected on, so their neighbours' counts and shares take in part of that weight.", "These states are calculated without spin–orbit coupling, which would split Rb 4p, Se 4p, Ta 5d and Tl 6p.", "The remaining notes are on the crystal's structure and ground state.", "The gap in r²SCAN+rVV10 is typically 20 to 30% too narrow, by our tests."], "values": {"filled_shells": {"Rb 4p": {"electrons_per_atom": 6.0, "centre_eV": -10.33, "lower_mark_eV": -10.7, "upper_mark_eV": -10.1}, "Tl 6s": {"electrons_per_atom": 1.9, "centre_eV": -3.9, "lower_mark_eV": -4.9, "upper_mark_eV": -0.3}, "Tl 6p": {"electrons_per_atom": 1.0, "centre_eV": null, "lower_mark_eV": null, "upper_mark_eV": -0.6}, "Ta 5d": {"electrons_per_atom": 3.7, "centre_eV": null, "lower_mark_eV": null, "upper_mark_eV": -0.8}, "Se 4p": {"electrons_per_atom": 4.7, "centre_eV": -1.4, "lower_mark_eV": -2.8, "upper_mark_eV": -0.4}}, "shares_within_0.3_eV_of_the_valence_band_top_percent": {"Se 4p": 77, "Tl 6s": 12, "Ta 5d": 7, "Tl 6p": 1, "the rest": 3}, "shares_within_0.3_eV_of_the_conduction_band_bottom_percent": {"Ta 5d": 63, "Se 4p": 17, "Tl 6p": 1, "the rest": 20}, "shares_of_the_highest_filled_state_percent": {"Se 4p": 70, "Tl 6s": 20, "Ta 5d": 7, "the rest": 4}, "shares_of_the_lowest_empty_state_percent": {"Ta 5d": 65, "Se 4p": 11, "the rest": 24}}, "structure": {"cell": {"a": 8.209, "c": 7.876}, "sites": [["Rb", "4c", 0, 0.5, 0], ["Tl", "2a", 0, 0, 0], ["Ta", "2b", 0, 0, 0.5], ["Se", "8i", 0.1653, 0.1653, 0.3156]], "relaxed_in": "r²SCAN+rVV10", "starting_structure": "a calculated one from the Open Quantum Materials Database"}, "ground_state": {"method": "r²SCAN+rVV10", "program": "our DFT code", "energy_above_hull_meV_per_atom": 22, "magnetic_order": "none"}, "notes_on_the_results": {"notes": ["Part of Tl 6p lies far down, among the s bands, which pull its lower mark down to −11.8 eV, and can pull its centre too, which comes out at −3.26 eV, so neither is given as a value.", "Part of Ta 5d lies far down, among the s bands, which pull its lower mark down to −7.2 eV, and can pull its centre too, which comes out at −1.98 eV, so neither is given as a value.", "The highest energy at which Rb 4p holds most of the states is −10.01 eV, and the next band begins 4.90 eV above that."]}, "run_times": {"this_property": ["Our DFT code, r²SCAN+rVV10 single point with density of states (8 atoms, 5×5×5 k-mesh, 10×10×10 k-mesh for the density of states): 24 s on 16 vCPUs (Intel Xeon)."]}}